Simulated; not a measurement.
{"material": "amorphous Ge₀.₆Al₀.₄O₁.₃₁N₀.₃₃ on 4H-SiC", "family": "amorphous insulators on GaN and silicon carbide", "design": {"channel": "4H-SiC", "host": "Ge", "guest": "Al", "share": 0.4, "nitrogen": 0.2}, "what": "one periodic stack of amorphous Ge₀.₆Al₀.₄O₁.₃₁N₀.₃₃ and 4H-SiC(0001), with two interfaces", "formula": "Al17C120Ge26H24N17O64Si120", "method": "Quenched from the melt with the learned potential PET-MAD, and partly relaxed in r²SCAN with the channel's inner planes held. The barriers use this stack's line-up, HSE06 edges for the channel, and dielectric-dependent PBE0 edges for the vibrating glass. The channel is two mirrored halves, whose backs are capped with hydrogen and face each other across a gap.", "check_against_measurements": {"summary": "Barriers for holes were compared with 18 photoemission values from three groups, mostly of simple oxides on GaN. A change of insulator within one group's values was 0.63 eV off, against 1.03 eV for predicting no change, but among the metal oxides alone it was hardly better than predicting no change. Barriers for electrons failed the same check (1.6 eV off, no better than no change), and oxynitrides, the interface's own dipole and the other properties are unchecked.", "properties": {"barrier for holes": {"bar": "missed, with an error in a change of 0.63 eV, where 0.5 was allowed and predicting no change gives 1.03", "least_change_taken_as_resolved": "0.65 eV"}}, "failed": {"barrier for electrons": "an error in a change of 1.63 eV, against a bar of 0.50 and 1.60 for predicting no change"}}, "known_limit": "Against 12 measured cases on GaN and SiC, ten of this method's conduction edges were within about 0.8 eV, as often high as low. MgO's was about 3 eV too low, and that of an oxide of Al and Ti 1.5 eV too high. So a change in the barrier for electrons between insulators was no better than predicting none.", "caveats": ["By our own rule, a cell is partly crystallised if its cations' strongest Bragg peak is over half a perfect crystal's. Glassy ones have 0.15 to 0.4 of it, and some lie between.", "The hybrid's gaps of these glasses can miss those of real films by about 2 eV either way. Silica's is 9.9 eV against a measured 8.9 (Afanas'ev and Stesmans, 2000), and MgO's barriers on GaN are 2.3 eV for holes and 0.1 for electrons, against a measured 1.2 and 2.8 (Supardan and colleagues, 2019)."], "quench_ps": 13.8, "partly_crystallised": false, "strongest_bragg_peak_of_the_cations": 0.206, "barriers_ev": {"electrons": 0.374, "holes": 2.002}, "r2scan_gap_at_one_k_point_ev": 2.514, "largest_force_left_ev_angstrom": 0.592, "structure_from_learned_potential": {"lattice_angstrom": [[9.228, 5.328, 0.0], [-9.228, 5.328, 0.0], [0.0, 0.0, 46.731]], "sites_fractional": [["Si", 0.0032, 0.5003, 0.5863], ["Si", 0.1654, 0.8307, 0.587], ["Si", 0.0046, 0.0022, 0.5874], ["Si", 0.1671, 0.3385, 0.5847], ["Si", 0.3344, 0.6699, 0.5867], ["Si", 0.3306, 0.1695, 0.5852], ["Si", 0.4982, 0.5, 0.5854], ["Si", 0.6623, 0.8365, 0.5892], ["Si", 0.5001, 0.007, 0.5877], ["Si", 0.6685, 0.3375, 0.5853], ["Si", 0.8355, 0.6727, 0.5887], ["Si", 0.8379, 0.1708, 0.5868], ["C", 0.1673, 0.6669, 0.5722], ["C", 0.3319, 0.0008, 0.5733], ["C", 0.1655, 0.1696, 0.5723], ["C", 0.3343, 0.5035, 0.5724], ["C", 0.5003, 0.8394, 0.5741], ["C", 0.4999, 0.3345, 0.572], ["C", 0.667, 0.6705, 0.5738], ["C", 0.8339, 0.0005, 0.575], ["C", 0.6696, 0.1691, 0.5732], ["C", 0.8367, 0.505, 0.5741], ["C", 0.0013, 0.8352, 0.5735], ["C", 0.9994, 0.3345, 0.5719], ["Si", 0.1667, 0.6667, 0.5325], ["Si", 0.333, 0.9995, 0.5329], ["Si", 0.1662, 0.1668, 0.5323], ["Si", 0.3336, 0.5009, 0.5323], ["Si", 0.5002, 0.8346, 0.5333], ["Si", 0.4999, 0.3336, 0.5322], ["Si", 0.6671, 0.668, 0.5333], ["Si", 0.833, 0.9994, 0.5335], ["Si", 0.6671, 0.1666, 0.5328], ["Si", 0.8342, 0.5015, 0.5331], ["Si", 0.9999, 0.8333, 0.5331], ["Si", 0.9995, 0.3334, 0.5321], ["C", 0.1667, 0.5, 0.5192], ["C", 0.3333, 0.8333, 0.5192], ["C", 0.1667, 1.0, 0.5192], ["C", 0.3333, 0.3333, 0.5192], ["C", 0.5, 0.6667, 0.5192], ["C", 0.5, 0.1667, 0.5192], ["C", 0.6667, 0.5, 0.5192], ["C", 0.8333, 0.8333, 0.5192], ["C", 0.6667, 1.0, 0.5192], ["C", 0.8333, 0.3333, 0.5192], ["C", 0.0, 0.6667, 0.5192], ["C", 0.0, 0.1667, 0.5192], ["Si", 0.1667, 0.5, 0.4787], ["Si", 0.3333, 0.8333, 0.4787], ["Si", 0.1667, 1.0, 0.4787], ["Si", 0.3333, 0.3333, 0.4787], ["Si", 0.5, 0.6667, 0.4787], ["Si", 0.5, 0.1667, 0.4787], ["Si", 0.6667, 0.5, 0.4787], ["Si", 0.8333, 0.8333, 0.4787], ["Si", 0.6667, 1.0, 0.4787], ["Si", 0.8333, 0.3333, 0.4787], ["Si", 0.0, 0.6667, 0.4787], ["Si", 0.0, 0.1667, 0.4787], ["C", 0.1667, 0.6667, 0.4652], ["C", 0.3333, 0.0, 0.4652], ["C", 0.1667, 0.1667, 0.4652], ["C", 0.3333, 0.5, 0.4652], ["C", 0.5, 0.8333, 0.4652], ["C", 0.5, 0.3333, 0.4652], ["C", 0.6667, 0.6667, 0.4652], ["C", 0.8333, 0.0, 0.4652], ["C", 0.6667, 0.1667, 0.4652], ["C", 0.8333, 0.5, 0.4652], ["C", 0.0, 0.8333, 0.4652], ["C", 0.0, 0.3333, 0.4652], ["Si", 0.1667, 0.6667, 0.4248], ["Si", 0.3333, 0.0, 0.4248], ["Si", 0.1667, 0.1667, 0.4248], ["Si", 0.3333, 0.5, 0.4248], ["Si", 0.5, 0.8333, 0.4248], ["Si", 0.5, 0.3333, 0.4248], ["Si", 0.6667, 0.6667, 0.4248], ["Si", 0.8333, 0.0, 0.4248], ["Si", 0.6667, 0.1667, 0.4248], ["Si", 0.8333, 0.5, 0.4248], ["Si", 0.0, 0.8333, 0.4248], ["Si", 0.0, 0.3333, 0.4248], ["C", 1.0, 0.5, 0.4114], ["C", 0.1667, 0.8333, 0.4114], ["C", 0.0, 0.0, 0.4114], ["C", 0.1667, 0.3333, 0.4114], ["C", 0.3333, 0.6667, 0.4114], ["C", 0.3333, 0.1667, 0.4114], ["C", 0.5, 0.5, 0.4114], ["C", 0.6667, 0.8333, 0.4114], ["C", 0.5, 1.0, 0.4114], ["C", 0.6667, 0.3333, 0.4114], ["C", 0.8333, 0.6667, 0.4114], ["C", 0.8333, 0.1667, 0.4114], ["Si", 1.0, 0.5, 0.3709], ["Si", 0.1667, 0.8333, 0.3709], ["Si", 0.0, 0.0, 0.3709], ["Si", 0.1667, 0.3333, 0.3709], ["Si", 0.3333, 0.6667, 0.3709], ["Si", 0.3333, 0.1667, 0.3709], ["Si", 0.5, 0.5, 0.3709], ["Si", 0.6667, 0.8333, 0.3709], ["Si", 0.5, 1.0, 0.3709], ["Si", 0.6667, 0.3333, 0.3709], ["Si", 0.8333, 0.6667, 0.3709], ["Si", 0.8333, 0.1667, 0.3709], ["C", 0.1667, 0.6667, 0.3574], ["C", 0.3333, 0.0, 0.3574], ["C", 0.1667, 0.1667, 0.3574], ["C", 0.3333, 0.5, 0.3574], ["C", 0.5, 0.8333, 0.3574], ["C", 0.5, 0.3333, 0.3574], ["C", 0.6667, 0.6667, 0.3574], ["C", 0.8333, 0.0, 0.3574], ["C", 0.6667, 0.1667, 0.3574], ["C", 0.8333, 0.5, 0.3574], ["C", 0.0, 0.8333, 0.3574], ["C", 0.0, 0.3333, 0.3574], ["H", 0.1667, 0.6667, 0.3345], ["H", 0.3333, 0.0, 0.3345], ["H", 0.1667, 0.1667, 0.3345], ["H", 0.3333, 0.5, 0.3345], ["H", 0.5, 0.8333, 0.3345], ["H", 0.5, 0.3333, 0.3345], ["H", 0.6667, 0.6667, 0.3345], ["H", 0.8333, 0.0, 0.3345], ["H", 0.6667, 0.1667, 0.3345], ["H", 0.8333, 0.5, 0.3345], ["H", 0.0, 0.8333, 0.3345], ["H", 0.0, 0.3333, 0.3345], ["Si", 0.9997, 0.5062, 1.0], ["Si", 0.1661, 0.8368, 0.0005], ["Si", 0.9999, 0.9986, 0.9979], ["Si", 0.1665, 0.339, 0.9978], ["Si", 0.3312, 0.6705, 0.9997], ["Si", 0.3349, 0.1677, 0.0008], ["Si", 0.4976, 0.5008, 0.9996], ["Si", 0.6627, 0.8378, 0.0002], ["Si", 0.4974, 0.0021, 0.0003], ["Si", 0.6706, 0.3395, 0.0009], ["Si", 0.8297, 0.669, 0.9995], ["Si", 0.8322, 0.1714, 0.9992], ["C", 0.1663, 0.6698, 0.0133], ["C", 0.3319, 0.0014, 0.014], ["C", 0.1664, 0.1699, 0.0114], ["C", 0.3322, 0.5036, 0.0125], ["C", 0.4966, 0.8361, 0.0138], ["C", 0.5004, 0.3356, 0.0137], ["C", 0.6643, 0.6697, 0.0128], ["C", 0.8342, 0.0037, 0.012], ["C", 0.6649, 0.1687, 0.0131], ["C", 0.8342, 0.5049, 0.0138], ["C", 0.9981, 0.8333, 0.0132], ["C", 0.9999, 0.3377, 0.0124], ["Si", 0.1666, 0.667, 0.0539], ["Si", 0.3331, 0.0001, 0.0543], ["Si", 0.1663, 0.1674, 0.053], ["Si", 0.333, 0.5006, 0.0534], ["Si", 0.4992, 0.8336, 0.0541], ["Si", 0.5, 0.3338, 0.054], ["Si", 0.6664, 0.6672, 0.0536], ["Si", 0.8339, 0.0008, 0.0532], ["Si", 0.6663, 0.1668, 0.0538], ["Si", 0.8337, 0.5011, 0.0541], ["Si", 0.9994, 0.8331, 0.0537], ["Si", 0.0002, 0.334, 0.0533], ["C", 0.1667, 0.5, 0.0672], ["C", 0.3333, 0.8333, 0.0672], ["C", 0.1667, 1.0, 0.0672], ["C", 0.3333, 0.3333, 0.0672], ["C", 0.5, 0.6667, 0.0672], ["C", 0.5, 0.1667, 0.0672], ["C", 0.6667, 0.5, 0.0672], ["C", 0.8333, 0.8333, 0.0672], ["C", 0.6667, 1.0, 0.0672], ["C", 0.8333, 0.3333, 0.0672], ["C", 0.0, 0.6667, 0.0672], ["C", 0.0, 0.1667, 0.0672], ["Si", 0.1667, 0.5, 0.1078], ["Si", 0.3333, 0.8333, 0.1078], ["Si", 0.1667, 1.0, 0.1078], ["Si", 0.3333, 0.3333, 0.1078], ["Si", 0.5, 0.6667, 0.1078], ["Si", 0.5, 0.1667, 0.1078], ["Si", 0.6667, 0.5, 0.1078], ["Si", 0.8333, 0.8333, 0.1078], ["Si", 0.6667, 1.0, 0.1078], ["Si", 0.8333, 0.3333, 0.1078], ["Si", 0.0, 0.6667, 0.1078], ["Si", 0.0, 0.1667, 0.1078], ["C", 0.1667, 0.6667, 0.1213], ["C", 0.3333, 0.0, 0.1213], ["C", 0.1667, 0.1667, 0.1213], ["C", 0.3333, 0.5, 0.1213], ["C", 0.5, 0.8333, 0.1213], ["C", 0.5, 0.3333, 0.1213], ["C", 0.6667, 0.6667, 0.1213], ["C", 0.8333, 0.0, 0.1213], ["C", 0.6667, 0.1667, 0.1213], ["C", 0.8333, 0.5, 0.1213], ["C", 0.0, 0.8333, 0.1213], ["C", 0.0, 0.3333, 0.1213], ["Si", 0.1667, 0.6667, 0.1617], ["Si", 0.3333, 0.0, 0.1617], ["Si", 0.1667, 0.1667, 0.1617], ["Si", 0.3333, 0.5, 0.1617], ["Si", 0.5, 0.8333, 0.1617], ["Si", 0.5, 0.3333, 0.1617], ["Si", 0.6667, 0.6667, 0.1617], ["Si", 0.8333, 0.0, 0.1617], ["Si", 0.6667, 0.1667, 0.1617], ["Si", 0.8333, 0.5, 0.1617], ["Si", 0.0, 0.8333, 0.1617], ["Si", 0.0, 0.3333, 0.1617], ["C", 1.0, 0.5, 0.175], ["C", 0.1667, 0.8333, 0.175], ["C", 0.0, 0.0, 0.175], ["C", 0.1667, 0.3333, 0.175], ["C", 0.3333, 0.6667, 0.175], ["C", 0.3333, 0.1667, 0.175], ["C", 0.5, 0.5, 0.175], ["C", 0.6667, 0.8333, 0.175], ["C", 0.5, 1.0, 0.175], ["C", 0.6667, 0.3333, 0.175], ["C", 0.8333, 0.6667, 0.175], ["C", 0.8333, 0.1667, 0.175], ["Si", 1.0, 0.5, 0.2155], ["Si", 0.1667, 0.8333, 0.2155], ["Si", 0.0, 0.0, 0.2155], ["Si", 0.1667, 0.3333, 0.2155], ["Si", 0.3333, 0.6667, 0.2155], ["Si", 0.3333, 0.1667, 0.2155], ["Si", 0.5, 0.5, 0.2155], ["Si", 0.6667, 0.8333, 0.2155], ["Si", 0.5, 1.0, 0.2155], ["Si", 0.6667, 0.3333, 0.2155], ["Si", 0.8333, 0.6667, 0.2155], ["Si", 0.8333, 0.1667, 0.2155], ["C", 0.1667, 0.6667, 0.229], ["C", 0.3333, 0.0, 0.229], ["C", 0.1667, 0.1667, 0.229], ["C", 0.3333, 0.5, 0.229], ["C", 0.5, 0.8333, 0.229], ["C", 0.5, 0.3333, 0.229], ["C", 0.6667, 0.6667, 0.229], ["C", 0.8333, 0.0, 0.229], ["C", 0.6667, 0.1667, 0.229], ["C", 0.8333, 0.5, 0.229], ["C", 0.0, 0.8333, 0.229], ["C", 0.0, 0.3333, 0.229], ["H", 0.1667, 0.6667, 0.2519], ["H", 0.3333, 0.0, 0.2519], ["H", 0.1667, 0.1667, 0.2519], ["H", 0.3333, 0.5, 0.2519], ["H", 0.5, 0.8333, 0.2519], ["H", 0.5, 0.3333, 0.2519], ["H", 0.6667, 0.6667, 0.2519], ["H", 0.8333, 0.0, 0.2519], ["H", 0.6667, 0.1667, 0.2519], ["H", 0.8333, 0.5, 0.2519], ["H", 0.0, 0.8333, 0.2519], ["H", 0.0, 0.3333, 0.2519], ["Ge", 0.856, 0.6809, 0.6639], ["N", 0.9748, 0.3251, 0.6798], ["O", 0.194, 0.0026, 0.9199], ["O", 0.5502, 0.9234, 0.7508], ["Ge", 0.6244, 0.9212, 0.6609], ["O", 0.0604, 0.0788, 0.8745], ["O", 0.6301, 0.9694, 0.8053], ["O", 0.8245, 0.1822, 0.9647], ["O", 0.3376, 0.8466, 0.9236], ["O", 0.3501, 0.1418, 0.869], ["Ge", 0.734, 0.882, 0.9096], ["Al", 0.8885, 0.9712, 0.7387], ["N", 0.8285, 0.3737, 0.9118], ["N", 0.5582, 0.724, 0.9171], ["Ge", 0.8247, 0.2075, 0.928], ["O", 0.0928, 0.3423, 0.7422], ["Al", 0.3949, 0.1085, 0.6943], ["O", 0.8564, 0.1817, 0.6223], ["Ge", 0.3448, 0.1604, 0.7609], ["O", 0.4858, 0.9903, 0.9643], ["O", 0.6742, 0.6389, 0.672], ["O", 0.2037, 0.0435, 0.7842], ["O", 0.0096, 0.6907, 0.9249], ["Al", 0.5993, 0.099, 0.7374], ["O", 0.0363, 0.3715, 0.86], ["Al", 0.5171, 0.3275, 0.9478], ["O", 0.6585, 0.3332, 0.6199], ["O", 0.6325, 0.4031, 0.7221], ["O", 0.4703, 0.9473, 0.8683], ["O", 0.684, 0.3595, 0.9655], ["Ge", 0.1779, 0.0909, 0.646], ["O", 0.0985, 0.1975, 0.6634], ["Al", 0.3608, 0.0049, 0.8527], ["O", 0.1545, 0.8055, 0.6216], ["Ge", 0.8994, 0.7536, 0.7746], ["Ge", 0.5022, 0.1955, 0.6366], ["O", 0.1672, 0.3547, 0.9632], ["O", 0.8786, 0.5281, 0.665], ["N", 0.8557, 0.778, 0.8436], ["Ge", 0.6381, 0.6564, 0.6361], ["O", 0.7686, 0.5654, 0.7623], ["N", 0.8172, 0.6823, 0.6248], ["N", 0.2691, 0.5304, 0.7841], ["Al", 0.4925, 0.8346, 0.9433], ["O", 0.7833, 0.8213, 0.7807], ["O", 0.1644, 0.3477, 0.6195], ["Ge", 0.1665, 0.6758, 0.9381], ["O", 0.9805, 0.8678, 0.7432], ["O", 0.4954, 0.1269, 0.7651], ["N", 0.5027, 0.614, 0.7385], ["Ge", 0.014, 0.286, 0.6427], ["O", 0.8204, 0.6616, 0.9636], ["Al", 0.0997, 0.9584, 0.7073], ["O", 0.3263, 0.6848, 0.9635], ["O", 0.6619, 0.4909, 0.9218], ["Ge", 0.6513, 0.0327, 0.8737], ["O", 0.0037, 0.9793, 0.9639], ["Ge", 0.9174, 0.9554, 0.8551], ["Ge", 0.7934, 0.4361, 0.7393], ["Al", 0.4902, 0.9671, 0.7868], ["O", 0.2685, 0.4282, 0.7021], ["O", 0.9595, 0.5791, 0.8634], ["O", 0.0242, 0.4974, 0.6214], ["O", 0.0388, 0.0955, 0.7154], ["Ge", 0.0007, 0.4669, 0.886], ["O", 0.5193, 0.2432, 0.6714], ["Ge", 0.0892, 0.2682, 0.7008], ["O", 0.9073, 0.0711, 0.8269], ["O", 0.4942, 0.5008, 0.6204], ["N", 0.6816, 0.0285, 0.9142], ["O", 0.9863, 0.2221, 0.9157], ["Al", 0.8443, 0.5228, 0.9419], ["O", 0.2811, 0.0798, 0.7265], ["Al", 0.3154, 0.6156, 0.6943], ["O", 0.0257, 0.0109, 0.6222], ["Ge", 0.2352, 0.7811, 0.7394], ["O", 0.1778, 0.8608, 0.842], ["O", 0.9989, 0.5285, 0.9645], ["O", 0.9486, 0.3218, 0.8002], ["Ge", 0.1607, 0.3638, 0.9255], ["O", 0.3637, 0.1666, 0.9655], ["O", 0.276, 0.6386, 0.7306], ["Al", 0.1705, 0.6625, 0.636], ["N", 0.2424, 0.5716, 0.803], ["Al", 0.2244, 0.1425, 0.8924], ["O", 0.4966, 0.1923, 0.9215], ["O", 0.7504, 0.1889, 0.8542], ["Al", 0.0184, 0.8677, 0.9372], ["N", 0.3336, 0.176, 0.6217], ["O", 0.6367, 0.8333, 0.9657], ["O", 0.5046, 0.0332, 0.6229], ["Al", 0.7858, 0.9699, 0.798], ["N", 0.6379, 0.821, 0.6263], ["Ge", 0.9329, 0.2668, 0.7652], ["O", 0.2988, 0.8269, 0.7769], ["N", 0.2217, 0.0209, 0.6755], ["Al", 0.3029, 0.4671, 0.7432], ["Al", 0.5701, 0.8015, 0.726], ["O", 0.74, 0.9215, 0.8707], ["O", 0.8738, 0.8489, 0.9146], ["Ge", 0.2082, 0.8961, 0.8019], ["Ge", 0.5619, 0.4895, 0.7452], ["O", 0.3244, 0.6721, 0.6213], ["O", 0.2762, 0.31, 0.9105], ["N", 0.4923, 0.4781, 0.9631], ["N", 0.7849, 0.2655, 0.7451], ["N", 0.0203, 0.7347, 0.7989], ["Ge", 0.9851, 0.7234, 0.8412], ["O", 0.396, 0.0068, 0.8151], ["O", 0.9643, 0.8041, 0.6885], ["N", 0.1537, 0.5309, 0.9129], ["O", 0.7466, 0.9104, 0.7159], ["N", 0.3848, 0.3462, 0.7579], ["Ge", 0.6065, 0.6162, 0.9389], ["Ge", 0.9874, 0.498, 0.6873], ["Ge", 0.6395, 0.3392, 0.8908], ["O", 0.9638, 0.5453, 0.7222], ["O", 0.4862, 0.763, 0.688], ["O", 0.5059, 0.0456, 0.7061], ["Ge", 0.3515, 0.0169, 0.9388], ["Al", 0.9161, 0.2464, 0.8355], ["O", 0.1764, 0.8466, 0.9646], ["O", 0.8857, 0.0824, 0.767], ["O", 0.1735, 0.6227, 0.6739]]}, "structure_after_r2scan": {"lattice_angstrom": [[9.228, 5.328, 0.0], [-9.228, 5.328, 0.0], [0.0, 0.0, 46.731]], "sites_fractional": [["Si", 0.0019, 0.4993, 0.5864], ["Si", 0.1659, 0.8283, 0.587], ["Si", 0.0044, 0.998, 0.5867], ["Si", 0.1656, 0.3353, 0.5856], ["Si", 0.3339, 0.6679, 0.587], ["Si", 0.3309, 0.1669, 0.585], ["Si", 0.4979, 0.4979, 0.5859], ["Si", 0.6636, 0.8333, 0.5879], ["Si", 0.5004, 0.0041, 0.587], ["Si", 0.6684, 0.335, 0.5852], ["Si", 0.8353, 0.6677, 0.5884], ["Si", 0.8371, 0.167, 0.5867], ["C", 0.1675, 0.6652, 0.5723], ["C", 0.3321, 0.9986, 0.5732], ["C", 0.1653, 0.1678, 0.5726], ["C", 0.3333, 0.5008, 0.5732], ["C", 0.5003, 0.8364, 0.574], ["C", 0.5, 0.3331, 0.5723], ["C", 0.6672, 0.6675, 0.5738], ["C", 0.8344, 0.998, 0.5746], ["C", 0.6696, 0.167, 0.5733], ["C", 0.8355, 0.5019, 0.5738], ["C", 0.0011, 0.8315, 0.5734], ["C", 0.9989, 0.3326, 0.5725], ["Si", 0.1668, 0.6664, 0.5325], ["Si", 0.3329, 0.999, 0.5327], ["Si", 0.1663, 0.1668, 0.5324], ["Si", 0.3331, 0.5002, 0.5327], ["Si", 0.4999, 0.8341, 0.5331], ["Si", 0.4999, 0.3334, 0.5323], ["Si", 0.6672, 0.6671, 0.5331], ["Si", 0.8333, 0.9992, 0.5332], ["Si", 0.6674, 0.1664, 0.5327], ["Si", 0.834, 0.5009, 0.533], ["Si", 0.9999, 0.8325, 0.533], ["Si", 0.9995, 0.3332, 0.5324], ["C", 0.1667, 0.5, 0.5192], ["C", 0.3333, 0.8333, 0.5192], ["C", 0.1667, 1.0, 0.5192], ["C", 0.3333, 0.3333, 0.5192], ["C", 0.5, 0.6667, 0.5192], ["C", 0.5, 0.1667, 0.5192], ["C", 0.6667, 0.5, 0.5192], ["C", 0.8333, 0.8333, 0.5192], ["C", 0.6667, 1.0, 0.5192], ["C", 0.8333, 0.3333, 0.5192], ["C", 0.0, 0.6667, 0.5192], ["C", 0.0, 0.1667, 0.5192], ["Si", 0.1667, 0.5, 0.4787], ["Si", 0.3333, 0.8333, 0.4787], ["Si", 0.1667, 1.0, 0.4787], ["Si", 0.3333, 0.3333, 0.4787], ["Si", 0.5, 0.6667, 0.4787], ["Si", 0.5, 0.1667, 0.4787], ["Si", 0.6667, 0.5, 0.4787], ["Si", 0.8333, 0.8333, 0.4787], ["Si", 0.6667, 1.0, 0.4787], ["Si", 0.8333, 0.3333, 0.4787], ["Si", 0.0, 0.6667, 0.4787], ["Si", 0.0, 0.1667, 0.4787], ["C", 0.1667, 0.6667, 0.4652], ["C", 0.3333, 0.0, 0.4652], ["C", 0.1667, 0.1667, 0.4652], ["C", 0.3333, 0.5, 0.4652], ["C", 0.5, 0.8333, 0.4652], ["C", 0.5, 0.3333, 0.4652], ["C", 0.6667, 0.6667, 0.4652], ["C", 0.8333, 0.0, 0.4652], ["C", 0.6667, 0.1667, 0.4652], ["C", 0.8333, 0.5, 0.4652], ["C", 0.0, 0.8333, 0.4652], ["C", 0.0, 0.3333, 0.4652], ["Si", 0.1667, 0.6667, 0.4248], ["Si", 0.3333, 0.0, 0.4248], ["Si", 0.1667, 0.1667, 0.4248], ["Si", 0.3333, 0.5, 0.4248], ["Si", 0.5, 0.8333, 0.4248], ["Si", 0.5, 0.3333, 0.4248], ["Si", 0.6667, 0.6667, 0.4248], ["Si", 0.8333, 0.0, 0.4248], ["Si", 0.6667, 0.1667, 0.4248], ["Si", 0.8333, 0.5, 0.4248], ["Si", 0.0, 0.8333, 0.4248], ["Si", 0.0, 0.3333, 0.4248], ["C", 1.0, 0.5, 0.4114], ["C", 0.1667, 0.8333, 0.4114], ["C", 0.0, 0.0, 0.4114], ["C", 0.1667, 0.3333, 0.4114], ["C", 0.3333, 0.6667, 0.4114], ["C", 0.3333, 0.1667, 0.4114], ["C", 0.5, 0.5, 0.4114], ["C", 0.6667, 0.8333, 0.4114], ["C", 0.5, 1.0, 0.4114], ["C", 0.6667, 0.3333, 0.4114], ["C", 0.8333, 0.6667, 0.4114], ["C", 0.8333, 0.1667, 0.4114], ["Si", 1.0, 0.5, 0.3709], ["Si", 0.1667, 0.8333, 0.3709], ["Si", 0.0, 0.0, 0.3709], ["Si", 0.1667, 0.3333, 0.3709], ["Si", 0.3333, 0.6667, 0.3709], ["Si", 0.3333, 0.1667, 0.3709], ["Si", 0.5, 0.5, 0.3709], ["Si", 0.6667, 0.8333, 0.3709], ["Si", 0.5, 1.0, 0.3709], ["Si", 0.6667, 0.3333, 0.3709], ["Si", 0.8333, 0.6667, 0.3709], ["Si", 0.8333, 0.1667, 0.3709], ["C", 0.1667, 0.6667, 0.3574], ["C", 0.3333, 0.0, 0.3574], ["C", 0.1667, 0.1667, 0.3574], ["C", 0.3333, 0.5, 0.3574], ["C", 0.5, 0.8333, 0.3574], ["C", 0.5, 0.3333, 0.3574], ["C", 0.6667, 0.6667, 0.3574], ["C", 0.8333, 0.0, 0.3574], ["C", 0.6667, 0.1667, 0.3574], ["C", 0.8333, 0.5, 0.3574], ["C", 0.0, 0.8333, 0.3574], ["C", 0.0, 0.3333, 0.3574], ["H", 0.1667, 0.6667, 0.3345], ["H", 0.3333, 0.0, 0.3345], ["H", 0.1667, 0.1667, 0.3345], ["H", 0.3333, 0.5, 0.3345], ["H", 0.5, 0.8333, 0.3345], ["H", 0.5, 0.3333, 0.3345], ["H", 0.6667, 0.6667, 0.3345], ["H", 0.8333, 0.0, 0.3345], ["H", 0.6667, 0.1667, 0.3345], ["H", 0.8333, 0.5, 0.3345], ["H", 0.0, 0.8333, 0.3345], ["H", 0.0, 0.3333, 0.3345], ["Si", 0.0013, 0.5022, 0.0004], ["Si", 0.1661, 0.8351, 0.0013], ["Si", 0.9983, 0.9946, 0.9985], ["Si", 0.1664, 0.3339, 0.9982], ["Si", 0.3304, 0.6663, 1.0], ["Si", 0.3346, 0.1644, 0.0014], ["Si", 0.4986, 0.4976, 0.9992], ["Si", 0.6632, 0.8357, 0.9995], ["Si", 0.4966, 0.998, 0.0008], ["Si", 0.6725, 0.3367, 0.0016], ["Si", 0.8346, 0.6667, 0.9998], ["Si", 0.8318, 0.1675, 0.9998], ["C", 0.1667, 0.6675, 0.0135], ["C", 0.3324, 0.999, 0.0145], ["C", 0.1661, 0.1663, 0.0118], ["C", 0.3328, 0.5002, 0.0124], ["C", 0.4966, 0.8322, 0.0138], ["C", 0.5013, 0.3334, 0.0137], ["C", 0.666, 0.6673, 0.0119], ["C", 0.8335, 0.0006, 0.0123], ["C", 0.6646, 0.1655, 0.0134], ["C", 0.836, 0.5019, 0.0142], ["C", 0.9988, 0.8314, 0.014], ["C", 0.0004, 0.3339, 0.0126], ["Si", 0.1666, 0.6667, 0.054], ["Si", 0.3332, 0.9996, 0.0545], ["Si", 0.1662, 0.1666, 0.0531], ["Si", 0.3332, 0.5001, 0.0534], ["Si", 0.4992, 0.8329, 0.054], ["Si", 0.5002, 0.3334, 0.054], ["Si", 0.6665, 0.6669, 0.0532], ["Si", 0.8336, 0.0001, 0.0532], ["Si", 0.666, 0.166, 0.0539], ["Si", 0.8341, 0.5006, 0.0542], ["Si", 0.9994, 0.8327, 0.054], ["Si", 0.0002, 0.3333, 0.0534], ["C", 0.1667, 0.5, 0.0672], ["C", 0.3333, 0.8333, 0.0672], ["C", 0.1667, 1.0, 0.0672], ["C", 0.3333, 0.3333, 0.0672], ["C", 0.5, 0.6667, 0.0672], ["C", 0.5, 0.1667, 0.0672], ["C", 0.6667, 0.5, 0.0672], ["C", 0.8333, 0.8333, 0.0672], ["C", 0.6667, 1.0, 0.0672], ["C", 0.8333, 0.3333, 0.0672], ["C", 0.0, 0.6667, 0.0672], ["C", 0.0, 0.1667, 0.0672], ["Si", 0.1667, 0.5, 0.1078], ["Si", 0.3333, 0.8333, 0.1078], ["Si", 0.1667, 1.0, 0.1078], ["Si", 0.3333, 0.3333, 0.1078], ["Si", 0.5, 0.6667, 0.1078], ["Si", 0.5, 0.1667, 0.1078], ["Si", 0.6667, 0.5, 0.1078], ["Si", 0.8333, 0.8333, 0.1078], ["Si", 0.6667, 1.0, 0.1078], ["Si", 0.8333, 0.3333, 0.1078], ["Si", 0.0, 0.6667, 0.1078], ["Si", 0.0, 0.1667, 0.1078], ["C", 0.1667, 0.6667, 0.1213], ["C", 0.3333, 0.0, 0.1213], ["C", 0.1667, 0.1667, 0.1213], ["C", 0.3333, 0.5, 0.1213], ["C", 0.5, 0.8333, 0.1213], ["C", 0.5, 0.3333, 0.1213], ["C", 0.6667, 0.6667, 0.1213], ["C", 0.8333, 0.0, 0.1213], ["C", 0.6667, 0.1667, 0.1213], ["C", 0.8333, 0.5, 0.1213], ["C", 0.0, 0.8333, 0.1213], ["C", 0.0, 0.3333, 0.1213], ["Si", 0.1667, 0.6667, 0.1617], ["Si", 0.3333, 0.0, 0.1617], ["Si", 0.1667, 0.1667, 0.1617], ["Si", 0.3333, 0.5, 0.1617], ["Si", 0.5, 0.8333, 0.1617], ["Si", 0.5, 0.3333, 0.1617], ["Si", 0.6667, 0.6667, 0.1617], ["Si", 0.8333, 0.0, 0.1617], ["Si", 0.6667, 0.1667, 0.1617], ["Si", 0.8333, 0.5, 0.1617], ["Si", 0.0, 0.8333, 0.1617], ["Si", 0.0, 0.3333, 0.1617], ["C", 1.0, 0.5, 0.175], ["C", 0.1667, 0.8333, 0.175], ["C", 0.0, 0.0, 0.175], ["C", 0.1667, 0.3333, 0.175], ["C", 0.3333, 0.6667, 0.175], ["C", 0.3333, 0.1667, 0.175], ["C", 0.5, 0.5, 0.175], ["C", 0.6667, 0.8333, 0.175], ["C", 0.5, 1.0, 0.175], ["C", 0.6667, 0.3333, 0.175], ["C", 0.8333, 0.6667, 0.175], ["C", 0.8333, 0.1667, 0.175], ["Si", 1.0, 0.5, 0.2155], ["Si", 0.1667, 0.8333, 0.2155], ["Si", 0.0, 0.0, 0.2155], ["Si", 0.1667, 0.3333, 0.2155], ["Si", 0.3333, 0.6667, 0.2155], ["Si", 0.3333, 0.1667, 0.2155], ["Si", 0.5, 0.5, 0.2155], ["Si", 0.6667, 0.8333, 0.2155], ["Si", 0.5, 1.0, 0.2155], ["Si", 0.6667, 0.3333, 0.2155], ["Si", 0.8333, 0.6667, 0.2155], ["Si", 0.8333, 0.1667, 0.2155], ["C", 0.1667, 0.6667, 0.229], ["C", 0.3333, 0.0, 0.229], ["C", 0.1667, 0.1667, 0.229], ["C", 0.3333, 0.5, 0.229], ["C", 0.5, 0.8333, 0.229], ["C", 0.5, 0.3333, 0.229], ["C", 0.6667, 0.6667, 0.229], ["C", 0.8333, 0.0, 0.229], ["C", 0.6667, 0.1667, 0.229], ["C", 0.8333, 0.5, 0.229], ["C", 0.0, 0.8333, 0.229], ["C", 0.0, 0.3333, 0.229], ["H", 0.1667, 0.6667, 0.2519], ["H", 0.3333, 0.0, 0.2519], ["H", 0.1667, 0.1667, 0.2519], ["H", 0.3333, 0.5, 0.2519], ["H", 0.5, 0.8333, 0.2519], ["H", 0.5, 0.3333, 0.2519], ["H", 0.6667, 0.6667, 0.2519], ["H", 0.8333, 0.0, 0.2519], ["H", 0.6667, 0.1667, 0.2519], ["H", 0.8333, 0.5, 0.2519], ["H", 0.0, 0.8333, 0.2519], ["H", 0.0, 0.3333, 0.2519], ["Ge", 0.8516, 0.6517, 0.6635], ["N", 0.973, 0.2945, 0.68], ["O", 0.183, 0.9866, 0.9218], ["O", 0.4972, 0.8516, 0.744], ["Ge", 0.5979, 0.9113, 0.6545], ["O", 0.052, 0.0577, 0.8753], ["O", 0.6368, 0.9522, 0.799], ["O", 0.82, 0.1762, 0.9654], ["O", 0.3304, 0.8318, 0.9244], ["O", 0.341, 0.1101, 0.8718], ["Ge", 0.7306, 0.865, 0.9117], ["Al", 0.8884, 0.9371, 0.7369], ["N", 0.8252, 0.3558, 0.9124], ["N", 0.5464, 0.7128, 0.9171], ["Ge", 0.8192, 0.1907, 0.9286], ["O", 0.0897, 0.2967, 0.7419], ["Al", 0.3991, 0.0903, 0.6932], ["O", 0.8504, 0.1674, 0.6226], ["Ge", 0.3401, 0.1222, 0.7598], ["O", 0.4781, 0.9812, 0.9648], ["O", 0.6785, 0.6319, 0.6726], ["O", 0.1993, 0.0028, 0.783], ["O", 0.0132, 0.6755, 0.9249], ["Al", 0.5931, 0.0463, 0.7361], ["O", 0.0263, 0.3345, 0.861], ["Al", 0.5203, 0.3135, 0.9491], ["O", 0.6588, 0.3291, 0.62], ["O", 0.6225, 0.3515, 0.7236], ["O", 0.4666, 0.918, 0.8685], ["O", 0.6889, 0.3562, 0.9662], ["Ge", 0.178, 0.0649, 0.6446], ["O", 0.0951, 0.1649, 0.6634], ["Al", 0.3533, 0.977, 0.8544], ["O", 0.1589, 0.8068, 0.6219], ["Ge", 0.8876, 0.71, 0.775], ["Ge", 0.5031, 0.1922, 0.6363], ["O", 0.1685, 0.3449, 0.9635], ["O", 0.8512, 0.4865, 0.6675], ["N", 0.8541, 0.7443, 0.8506], ["Ge", 0.6419, 0.6545, 0.6367], ["O", 0.7641, 0.5192, 0.7632], ["N", 0.8162, 0.671, 0.6252], ["N", 0.2861, 0.4896, 0.7875], ["Al", 0.49, 0.8299, 0.9437], ["O", 0.7698, 0.7668, 0.787], ["O", 0.1586, 0.3401, 0.6208], ["Ge", 0.1659, 0.6545, 0.937], ["O", 0.9616, 0.8221, 0.744], ["O", 0.4873, 0.08, 0.7642], ["N", 0.5067, 0.5752, 0.7385], ["Ge", 0.0086, 0.2489, 0.6434], ["O", 0.845, 0.6608, 0.9643], ["Al", 0.1047, 0.9288, 0.7046], ["O", 0.323, 0.6756, 0.9638], ["O", 0.6567, 0.4749, 0.921], ["Ge", 0.648, 0.0088, 0.8742], ["O", 0.997, 0.9703, 0.9647], ["Ge", 0.9117, 0.9256, 0.8564], ["Ge", 0.7859, 0.3852, 0.7394], ["Al", 0.4825, 0.9533, 0.7916], ["O", 0.2649, 0.3883, 0.7015], ["O", 0.9576, 0.5479, 0.8629], ["O", 0.019, 0.504, 0.6212], ["O", 0.0339, 0.0552, 0.7138], ["Ge", 0.9948, 0.4381, 0.8856], ["O", 0.5144, 0.2351, 0.6713], ["Ge", 0.0853, 0.2333, 0.7007], ["O", 0.8959, 0.0327, 0.8274], ["O", 0.4963, 0.5008, 0.6212], ["N", 0.6768, 0.0117, 0.9151], ["O", 0.9801, 0.1988, 0.9178], ["Al", 0.8503, 0.5148, 0.9425], ["O", 0.2788, 0.0503, 0.7249], ["Al", 0.2971, 0.5725, 0.6934], ["O", 0.0235, 0.0009, 0.6217], ["Ge", 0.2891, 0.7693, 0.74], ["O", 0.1771, 0.8274, 0.8426], ["O", 0.004, 0.5185, 0.9648], ["O", 0.956, 0.2854, 0.7999], ["Ge", 0.1554, 0.3426, 0.9259], ["O", 0.363, 0.1593, 0.9662], ["O", 0.2669, 0.585, 0.7311], ["Al", 0.169, 0.6579, 0.636], ["N", 0.294, 0.5259, 0.8096], ["Al", 0.2147, 0.1184, 0.8934], ["O", 0.4973, 0.1796, 0.9229], ["O", 0.7444, 0.1588, 0.8531], ["Al", 0.0071, 0.8435, 0.9406], ["N", 0.334, 0.169, 0.6217], ["O", 0.6375, 0.8398, 0.9653], ["O", 0.5077, 0.027, 0.6229], ["Al", 0.7839, 0.9303, 0.7973], ["N", 0.6432, 0.8187, 0.6255], ["Ge", 0.9318, 0.2226, 0.765], ["O", 0.3071, 0.7941, 0.7835], ["N", 0.2263, 0.9962, 0.6737], ["Al", 0.303, 0.4347, 0.7423], ["Al", 0.5609, 0.7507, 0.7213], ["O", 0.7376, 0.899, 0.8728], ["O", 0.8611, 0.8204, 0.9172], ["Ge", 0.2033, 0.8604, 0.8025], ["Ge", 0.5594, 0.4473, 0.7453], ["O", 0.3262, 0.6729, 0.6218], ["O", 0.2709, 0.29, 0.9106], ["N", 0.4929, 0.4662, 0.9627], ["N", 0.7762, 0.2137, 0.7468], ["N", 0.0124, 0.7054, 0.8009], ["Ge", 0.9818, 0.6946, 0.8416], ["O", 0.3953, 0.0007, 0.8177], ["O", 0.9706, 0.7672, 0.6885], ["N", 0.1475, 0.5061, 0.913], ["O", 0.7344, 0.8931, 0.7191], ["N", 0.3832, 0.3089, 0.7591], ["Ge", 0.5738, 0.5813, 0.9335], ["Ge", 0.9758, 0.4643, 0.6865], ["Ge", 0.6326, 0.3154, 0.8925], ["O", 0.9546, 0.4967, 0.7227], ["O", 0.4684, 0.7155, 0.6871], ["O", 0.5185, 0.0367, 0.7039], ["Ge", 0.3374, 0.9995, 0.9407], ["Al", 0.9122, 0.2125, 0.835], ["O", 0.1741, 0.8471, 0.9656], ["O", 0.895, 0.0394, 0.7677], ["O", 0.1605, 0.5943, 0.6738]]}, "definitions": "The barrier for holes is the channel's valence edge less the insulator's, and that for electrons is the insulator's conduction edge less the channel's. By our own rule, the glass's valence edge passes over one filled level for every 20 anions, which in oxides usually puts it 0.2 to 0.7 eV under the highest, and with nitrogen can put it further. Its conduction edge passes over up to as many empty levels that are spread over fewer than ten atoms.", "run_times": ["r²SCAN and HSE06 on the channel's crystal (8 atoms): 8 s on 16 vCPUs (Intel Xeon).", "melt, quench and vibrations of the glass with PET-MAD, 6 runs (119 atoms): 2,184 to 2,567 s each on 4 vCPUs (AMD EPYC).", "r²SCAN relaxation of the glass in the DFT code, 6 runs (119 atoms): 237 to 521 s each on 16 vCPUs (Intel Xeon).", "levels of the glass in the DFT code, once with HSE06 and twice with dielectric-dependent PBE0, 6 runs (119 atoms): 256 to 928 s each on 16 vCPUs (AMD EPYC, Intel Xeon).", "melt and quench of the insulator on the channel with PET-MAD, 10 runs (292 atoms): 1,100 to 2,291 s each on 16 vCPUs (AMD EPYC).", "r²SCAN relaxation of the stack in the DFT code, 10 runs (388 atoms): 215 to 598 s each on 16 vCPUs (AMD EPYC, Intel Xeon)."]}